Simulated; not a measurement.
{"property": "migration barrier of a dopant or an impurity", "host": "BeO", "host_structure": "wurtzite", "guest": "K", "defect": "interstitial K", "charge": 1, "unpaired_electrons": 0, "choice_of_charge": "Only this charge was tried. It needn't be the stable one at a given Fermi level.", "definition": "The highest point of the lowest path that was found on which the guest can travel without end in at least one direction, counted from the defect's lowest form (a form is a relaxed local minimum), at a fixed charge and spin. As for diffusion in equilibrium, the path needn't pass through that form, though a guest that starts there has to get out of it first. The guest may take a host atom's site while that atom stays beside it (within 3.3 Å for the lowest form, unless the path has a lower one, and about 4.6 Å on the way, or 0.3 Å more in the larger cell). It leaves out the energy to form the defect, and any trapping at others.", "method": "Plane-wave PAW DFT in our DFT code, on the host's r²SCAN lattice, with the supercell fixed and all atoms free. Forms were relaxed from many starts and joined by climbing-image elastic bands, in r²SCAN at 420 eV, in 144 sites with one mean-value k-point. The search then went on from its low forms and hops in 432 sites with the Γ point. In all it took 157 relaxations and 129 bands in r²SCAN. r²SCAN's barrier is from single points on the deciding structures, at 520 eV with one mean-value k-point. HSE06's adds to each of those the change from r²SCAN to HSE06 in the 144-site cell, where both relaxed the forms and the bands. HSE06 had no search of its own. The barrier has no spin polarisation. Single points at 420 eV, with the searches' k-points, then tested the lowest form and the highest saddle against r²SCAN's triplet and, if that lay under 2.5 eV above, against a start with opposite spins. Warnings about magnetism can come from those. A charged cell has a uniform background, and no correction, which would nearly cancel in a barrier. There is no zero-point, thermal, spin–orbit or added dispersion term.", "known_errors": "Against measured barriers of interstitials, r²SCAN missed 13 in covalent semiconductors, mostly silicon, by 0.11 eV on average (at worst 0.75 too low); 5 of H, Li and He in TiO₂, SnO₂ and In₂O₃ by 0.42 eV on average (at worst 1.15 too low); and 10 loosely measured ones, most in nitrides, by 0.43 eV on average (at worst 1.15 too low). HSE06 did about as well. None was of a halogen or in HfO₂, ZrO₂ or Al₂O₃, and a measured barrier can include trapping or be along a harder direction. The search can miss a lower form or path. A second one, with other random starts and twice the effort, moved 3 of 97 barriers by over 0.1 eV. VASP, on the same structures, came within 0.02 eV of 18 r²SCAN barriers of closed-shell defects in hosts with a gap, on average, and 0.11 at worst.", "migration_barrier_eV": {"r2SCAN": 1.13, "HSE06": 1.12}, "r2SCAN_barrier_is_for_travel": "within the (0 0 1) plane", "directions": {"about": "These are r²SCAN's as relaxed, and those by extent count from form A. Directions and planes are in the conventional cell, and stand for their equivalents, which together may span more dimensions than one path does. All but the lowest had a lighter search, and so are upper bounds.", "r2SCAN_barriers_by_extent_of_travel_eV": {"within the (0 0 1) plane": 1.13, "in all three dimensions": 1.41}, "if_it_never_rests_on_a_host_site": {"r2SCAN_barrier_eV": 0.92, "from_a_form_whose_r2SCAN_energy_is_eV": 0.21, "which_is": "K 0.7 Å from a site of Be, with a displaced Be atom 2.0 Å from it. Nearest to the guest are 1 Be at 1.97 Å, 1 O at 1.98 Å, 3 O at 2.24 Å and 3 Be at 2.43 Å."}}, "path": {"about": "Structures and energies here are r²SCAN's as relaxed, before the final single points, and energies count from form A. A letter stands for all of a form's copies by symmetry, and a hop may be taken either way. Up to five of the lowest forms are listed, with those on the path. Other atoms than those named may lie well off their sites.", "forms": {"A": {"r2SCAN_energy_eV": 0.0, "is": "K on a site of Be, with a displaced Be atom 2.9 Å from it. Nearest to the guest are 4 O at 2.17 to 2.20 Å."}, "B": {"r2SCAN_energy_eV": 0.16, "is": "K 0.5 Å from a site of Be, with a displaced Be atom 2.3 Å from it. Nearest to the guest are 4 O at 2.11 to 2.27 Å and 4 Be at 2.33 to 2.57 Å."}, "C": {"r2SCAN_energy_eV": 0.21, "is": "K 0.7 Å from a site of Be, with a displaced Be atom 2.0 Å from it. Nearest to the guest are 1 Be at 1.97 Å, 1 O at 1.98 Å, 3 O at 2.24 Å and 3 Be at 2.43 Å."}, "D": {"r2SCAN_energy_eV": 0.53, "is": "K 0.3 Å from a site of Be, with a displaced Be atom 2.4 Å from it. Nearest to the guest are 4 O at 2.07 to 2.21 Å, 1 Be at 2.35 Å and 1 O at 2.56 Å."}, "E": {"r2SCAN_energy_eV": 0.56, "is": "K 0.6 Å from a site of Be, with a displaced Be atom 2.3 Å from it. Nearest to the guest are 4 O at 2.07 to 2.33 Å and 3 Be at 2.28 to 2.48 Å."}}, "hops": [{"hop": 1, "between": ["A", "B"], "largest_moves": "Be by 1.7 Å, Be by 1.5 Å and K by 0.5 Å", "r2SCAN_energies_along_it_eV": [0.0, 0.14, 0.54, 0.84, 0.56, 0.16]}, {"hop": 2, "between": ["C", "B"], "largest_moves": "Be by 1.6 Å and K by 0.6 Å", "r2SCAN_energies_along_it_eV": [0.21, 0.42, 0.4, 0.29, 0.16]}, {"hop": 3, "between": ["B", "B"], "largest_moves": "K by 2.0 Å, Be by 1.7 Å, Be by 1.7 Å and O by 1.1 Å", "r2SCAN_energies_along_it_eV": [0.16, 0.38, 0.39, 0.52, 1.04, 1.13, 1.03, 0.5, 0.39, 0.38, 0.16], "is_the_highest": true}], "a_sequence_of_hops_that_repeats": [1, 2, 2, 3, 1], "at_the_highest_saddle": "Nearest to the guest are 3 O at 2.10 to 2.11 Å, 4 Be at 2.19 to 2.31 Å, 3 O at 2.31 to 2.36 Å and at least 2 Be at 2.56 Å."}, "r2SCAN_as_relaxed_by_sites_in_the_supercell_eV": {"144": 1.13, "432": 1.13, "144, for the larger cell's form and saddle": 1.13}, "structures": {"about": "The cells are the host's r²SCAN ones. The atoms are those within 4.5 Å of the guest, in Å from it, as r²SCAN relaxed them. The saddle needn't lie beside the lowest form.", "space_group": "P6_3mc (186)", "conventional_cell_ang": [[2.69, 0.0, 0.0], [-1.345, 2.33, 0.0], [0.0, 0.0, 4.37]], "supercell_ang": [[0.0, 13.979, 0.0], [-12.106, 6.99, 0.0], [0.0, 0.0, 17.479]], "lowest_form": ["K 0.00 0.00 0.00", "O 0.04 -0.04 2.17", "O 1.76 1.00 -0.80", "O 0.00 -2.04 -0.79", "O -1.83 1.03 -0.67", "O -0.02 -0.01 -2.72", "Be 1.41 0.76 2.25", "Be 1.47 2.36 -0.12", "Be 0.03 -1.62 2.26", "Be 2.79 0.03 -0.12", "Be 1.35 -2.45 -0.12", "Be -1.32 -2.48 -0.11", "Be -1.23 0.73 2.42", "Be 1.45 0.81 -2.31", "Be -1.42 0.73 -2.36", "Be 0.01 -1.69 -2.30", "Be -2.89 -0.12 -0.28", "Be -2.35 1.51 0.82", "Be -1.39 2.49 -0.93", "O -2.66 0.05 1.52", "O 1.35 2.29 1.56", "O -1.32 -2.34 1.57", "O 2.70 -0.01 1.57", "O 1.34 -2.35 1.57", "O -1.36 2.25 1.72", "O 2.68 -1.56 -0.63", "O 0.04 3.10 -0.70", "O -2.69 -1.61 -0.66", "Be 0.04 3.07 2.12", "Be -2.66 -1.60 2.10", "Be 2.69 -1.57 2.10", "O -1.36 2.36 -2.72", "Be 2.69 -1.57 -2.29", "Be -2.70 -1.62 -2.33", "O -2.74 -0.04 -2.83", "Be 0.12 3.16 -2.36", "O 2.73 -0.04 -2.86", "O 1.38 -2.37 -2.86", "O 1.38 2.36 -2.88", "O -1.38 -2.38 -2.86", "O 1.44 0.80 3.89", "O 0.02 -1.67 3.89", "O -1.39 0.78 3.95", "O 2.76 3.19 -0.62", "O 4.16 0.76 -0.62", "O 1.40 -4.01 -0.62", "O -1.39 -4.01 -0.62", "O -4.18 0.75 -0.66", "O -2.79 3.21 -0.70", "Be 0.05 -0.05 4.31", "Be 0.01 -0.02 -4.42"], "highest_saddle": ["K 0.00 0.00 0.00", "O 0.00 -1.23 -1.70", "O 1.42 -0.28 1.54", "O -1.42 -0.28 1.54", "Be 0.00 -1.10 1.89", "Be 1.40 -0.30 -1.74", "Be -1.40 -0.30 -1.74", "Be 0.00 2.19 -0.75", "O 0.00 2.09 0.98", "O 1.35 1.33 -1.40", "O -1.35 1.33 -1.40", "Be 1.40 1.31 1.69", "Be -1.40 1.31 1.69", "O 0.00 -2.53 0.95", "Be 0.00 -2.65 -0.76", "O 2.70 -1.06 -1.33", "O -2.70 -1.06 -1.33", "Be 2.73 -1.06 1.64", "Be -2.74 -1.06 1.64", "Be 2.69 2.06 -0.69", "Be 0.00 -1.20 -3.25", "Be -2.70 2.06 -0.69", "O 2.68 2.05 0.97", "O -2.68 2.05 0.97", "O 0.00 -1.10 3.42", "Be 1.36 1.45 -3.01", "Be -1.37 1.45 -3.01", "O 1.40 -0.25 -3.42", "O -1.40 -0.25 -3.42", "Be 2.68 -2.60 -0.68", "Be -2.68 -2.60 -0.68", "O 1.35 1.37 3.30", "O -1.35 1.37 3.30", "O 2.69 -2.58 0.97", "O -2.70 -2.58 0.97", "O 1.35 -3.39 -1.25", "O -1.35 -3.39 -1.25", "O 0.00 3.67 -1.25", "Be 1.35 -3.35 1.51", "Be -1.35 -3.35 1.51", "Be 0.00 3.63 1.52", "Be 1.39 -0.26 3.74", "Be -1.39 -0.26 3.74", "O 0.00 2.12 -3.49", "Be 4.03 -0.26 -0.67", "Be -4.03 -0.26 -0.67", "O 4.03 -0.28 0.97", "O -4.04 -0.28 0.97", "Be 2.85 -1.13 -2.99", "Be -2.85 -1.13 -2.99", "Be 0.00 2.11 3.79", "O 4.03 1.28 -1.23", "O -4.03 1.28 -1.23", "O 2.78 -1.09 3.29", "O -2.78 -1.09 3.29", "O 0.00 -2.73 -3.56", "Be 4.03 1.28 1.52", "Be -4.03 1.28 1.52"]}, "warnings_in_any_run_including_those_set_aside": {"cutoff_below_recommended": "The cutoff of 420 eV is below the recommended 500 eV.", "neb_end_point": "The last end point is at least 0.023 eV higher than another geometry on the same side of the energy maximum, so the barrier from this end point is underestimated."}, "run_times": ["a first look at one charge, with several r²SCAN relaxations side by side, in our DFT code (145 atoms): 154 s on 16 vCPUs (AMD EPYC).", "a stretch of the search, which is many r²SCAN relaxations and elastic bands, in our DFT code, 4 runs (145 to 433 atoms): 3,568 to 6,661 s each on 16 vCPUs (AMD EPYC).", "r²SCAN single point, in our DFT code, 2 runs (145 atoms): 19 to 25 s each on 16 vCPUs (AMD EPYC).", "r²SCAN single point, at the higher cutoff and on the finer mesh, in our DFT code, 6 runs (433 atoms): 50 to 83 s each on 16 vCPUs (AMD EPYC).", "relaxations in r²SCAN and then in HSE06, in our DFT code, 2 runs (145 atoms): 72 to 86 s each on 16 vCPUs (AMD EPYC).", "elastic bands in r²SCAN and then in HSE06, with their ends' relaxations, in our DFT code, 4 runs (145 atoms): 203 to 841 s each on 16 vCPUs (AMD EPYC).", "HSE06 single point, in our DFT code (145 atoms): 45 s on 16 vCPUs (AMD EPYC).", "r²SCAN single points that test a closed shell against spin-polarised states, in our DFT code, 3 runs (145 to 433 atoms): 66 to 252 s each on 16 vCPUs (AMD EPYC, Intel Xeon)."]}